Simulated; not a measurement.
{"formula": "MgTe", "space_group": "P6_3mc", "property": "phonon spectrum", "method": {"name": "harmonic phonons by finite displacements in r²SCAN+rVV10", "program": "The DFT code for the forces and phonopy 4.13 for the interpolation, with our own scripts for the force constants and sums", "known_error": "In our tests of r²SCAN on insulators without moments, the highest optical frequency at Γ, without any longitudinal shift, was typically 1.3% from the measured one (91 crystals) and the entropy at 298 K 1.2% (62), with nine in ten within about 6 and 4%, but one soft polar mode was 30% too low."}, "notes": ["The force constants are from frozen waves at 12 distinct wavevectors, on a superlattice that is at least 18 Å across.", "The LO–TO splitting is from Born charges and ε∞ found by perturbation theory with r²SCAN.", "The optical frequencies at Γ are without the shift of the longitudinal modes.", "The sums over the modes are given whether or not the crystal survives to each temperature, and leave out anharmonicity and thermal expansion.", "An instability between the calculated wavevectors could be missed, as could a weak one to a uniform strain.", "The Debye temperature is that of a Debye spectrum with the same mean frequency, and can lie far from the usual one, which rests on the sound waves.", "The dispersion's lines are in the reciprocal axes of the conventional cell, and run from Γ up to the wave that doubles the primitive cell. A point with * is interpolated, which is least sure for the lowest branches, and can make a real mode imaginary. At ζ = 0 the longitudinal modes have their shift for that direction.", "The values leave out spin–orbit coupling.", "The remaining notes are on the crystal's structure and ground state.", "The gap in r²SCAN+rVV10 is typically 20 to 30% too narrow, by our tests.", "With spin–orbit coupling a gap in r²SCAN+rVV10 is usually too narrow, so it needn't be nearer the real one than the gap without."], "values": {"has_imaginary_modes": false, "highest_frequency_cm-1": 291, "optical_frequencies_at_gamma_cm-1": [40, 40, 120, 238, 238, 238, 243, 243, 269], "highest_longitudinal_frequency_at_gamma_cm-1": 291, "frequencies_at_zone_boundary_cm-1": {"A": [31, 31, 31, 31, 84, 84, 240, 240, 240, 240, 280, 280], "M": [39, 55, 60, 75, 107, 119, 232, 233, 237, 239, 266, 274], "L": [50, 50, 50, 50, 120, 120, 233, 233, 235, 235, 282, 282]}, "dispersion_cm-1": {"(ζ, 0, 0)": {"ζ = 0": [0, 0, 0, 40, 40, 120, 238, 238, 238, 243, 269, 291], "ζ = 1/8*": [17, 18, 40, 43, 56, 118, 236, 237, 240, 243, 264, 289], "ζ = 1/4": [31, 36, 51, 72, 77, 115, 234, 234, 238, 240, 261, 285], "ζ = 3/8*": [37, 52, 55, 78, 98, 118, 233, 233, 237, 239, 262, 280], "ζ = 1/2": [39, 55, 60, 75, 107, 119, 232, 233, 237, 239, 266, 274]}, "(ζ, ζ, 0)": {"ζ = 0": [0, 0, 0, 40, 40, 120, 238, 238, 238, 243, 269, 291], "ζ = 1/6*": [41, 44, 60, 74, 80, 114, 233, 234, 237, 246, 259, 279], "ζ = 1/4": [57, 60, 73, 75, 100, 115, 234, 234, 236, 244, 255, 267], "ζ = 1/3*": [68, 69, 69, 80, 110, 110, 234, 235, 235, 242, 257, 257], "ζ = 1/2": [39, 55, 60, 75, 107, 119, 232, 233, 237, 239, 266, 274]}, "(0, 0, ζ)": {"ζ = 0": [0, 0, 0, 40, 40, 120, 238, 238, 243, 243, 269, 291], "ζ = 1/8*": [9, 9, 23, 39, 39, 117, 238, 238, 242, 242, 269, 290], "ζ = 1/4": [18, 18, 38, 38, 45, 110, 239, 239, 242, 242, 272, 287], "ζ = 3/8*": [26, 26, 36, 36, 66, 99, 239, 239, 241, 241, 276, 284], "ζ = 1/2": [31, 31, 31, 31, 84, 84, 240, 240, 240, 240, 280, 280]}}, "density_of_states": {"bin_width_cm-1": 20, "percent_of_modes": [0, 4, 19, 12, 3, 12, 0, 0, 0, 0, 0, 28, 6, 11, 4]}, "mean_frequency_cm-1": 160, "mean_frequency_by_element_cm-1": {"Mg": 226, "Te": 93}, "debye_temperature_of_the_mean_frequency_K": 306, "widest_gap_cm-1": 111, "branch_groups": [{"branches": 6, "range_cm-1": [0, 121], "kinetic_energy_percent": {"Te": 88, "Mg": 12}}, {"branches": 4, "range_cm-1": [232, 247], "kinetic_energy_percent": {"Mg": 84, "Te": 16}}, {"branches": 2, "range_cm-1": [255, 291], "kinetic_energy_percent": {"Mg": 96}}], "zero_point_energy_meV_per_atom": 29.7, "vibrational_free_energy_meV_per_atom": {"50 K": 28, "100 K": 23, "200 K": -1, "298 K": -35, "600 K": -183, "1000 K": -439}, "vibrational_entropy_J_per_K_mol_atoms": {"50 K": 6.8, "100 K": 15.6, "200 K": 28.9, "298 K": 37.9, "600 K": 54.8, "1000 K": 67.4}, "isochoric_heat_capacity_J_per_K_mol_atoms": {"50 K": 9.4, "100 K": 16.1, "200 K": 21.8, "298 K": 23.4, "600 K": 24.5, "1000 K": 24.8}, "isochoric_specific_heat_at_298_K_J_per_g_K": 0.308, "mean_on_site_force_constant_N_per_m": {"Mg": 79, "Te": 93}, "rms_displacement_along_one_axis_at_298_K_Å": {"Mg": 0.143, "Te": 0.131}, "rms_displacement_along_one_axis_at_0_K_Å": {"Mg": 0.064, "Te": 0.045}, "rms_displacement_by_axis_at_298_K_Å": {"Mg": {"c": 0.145, "perpendicular to c": 0.142}, "Te": {"c": 0.131, "perpendicular to c": 0.131}}}, "measured": ["Measured: standard entropy 74.5 J/(mol K), or 37.2 J/(K·mol of atoms) (hexagonal, 298 K).", "Measured: standard entropy 74.5 J/(mol K) (hexagonal, 298 K).", "Measured on MgTe (phase not stated): zone-centre LO phonon 292 cm⁻¹ (300 K, Raman spectroscopy)."], "structure": {"cell": {"a": 4.56, "c": 7.424}, "sites": [["Mg", "2b", "1/3", "2/3", 0], ["Te", "2b", "1/3", "2/3", 0.3762]], "relaxed_in": "r²SCAN+rVV10", "starting_structure": "a measured one from the Crystallography Open Database"}, "ground_state": {"method": "r²SCAN+rVV10", "program": "dft", "energy_above_hull_meV_per_atom": 0, "magnetic_order": "none"}, "notes_on_the_results": {"notes": ["The zone's boundary is listed only where a wave doubles the cell. The softest mode there has 84% of its kinetic energy on Te and 16% on Mg, and moves the atoms mostly perpendicular to c."]}, "run_times": {"this_property": ["r²SCAN+rVV10 single point, 15 runs: from 11 s (4 atoms, 192 k-points) to 34 s (8 atoms, 96 k-points) on 4 vCPUs (AMD EPYC), summing to 6.3 min.", "r²SCAN+rVV10 single point, 34 runs (16 atoms, 48 k-points): 16 to 25 s each on 16 vCPUs (AMD EPYC), summing to 11 min.", "r²SCAN DFPT permittivity and Born charges with their ground state (4 atoms, 75 k-points, 320-point k-mesh for the density and further k-points of its own for the field's response): 35 s on 4 vCPUs (Intel Xeon 6975P-C).", "phonopy, phonon spectrum and thermal properties from given force constants (4 atoms): 2 s on 4 vCPUs (AMD EPYC).", "phonopy, phonon density of states from given force constants (4 atoms): 3 s on 4 vCPUs (AMD EPYC).", "phonopy, phonon dispersion from given force constants (4 atoms): 2 s on 4 vCPUs (AMD EPYC).", "Together these used 3.5 vCPU-hours."]}}